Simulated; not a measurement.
{"formula": "CsYCdSe3", "space_group": "Cmcm", "property": "each d shell's own U and V, and the gap and moments with them", "method": {"name": "linear response for U and V, starting from the crystal as relaxed in r²SCAN+rVV10", "program": "dft", "settings": {"element": "Y"}, "run_in": "PBEsol+U+V", "as_run": ["The DFT code calculated U and V by linear response in PBEsol, without spin and with no atom moved, and repeated that until they were self-consistent."], "by_quantity": ["band gap: PBEsol with its own U and V"], "in_general": "U, the repulsion within a d shell, and V, that with the ligands' p shells, come from their occupations' response to shifted levels, self-consistently in PBEsol, on the ground state's structure and magnetic order. A U belongs to its functional and orbitals, here the 2+ ions'. Gaps missed measured ones by 0.7 eV on average. A 3d oxide's valence top can be falsely O p, as in LiCoO₂. The DFT code calculates the states, their responses and each U and V. Our own scripts take means, gaps and orbitals' shares from its outputs, and the middle of any V that it gives only as a range.", "caveats": ["U and V are calculated, but the orbitals on which they act were chosen here partly for giving gaps nearer to some measured ones, perhaps including this crystal's."]}, "notes": ["The DFT code calculated U and V by linear response in PBEsol, without spin and with no atom moved, and repeated that until they were self-consistent."], "structure": {"cell": {"a": 4.247, "b": 15.82, "c": 11.094}, "sites": [["Cs", "4c", 0, 0.2571, 0.25], ["Y", "4a", 0, 0, 0], ["Cd", "4c", 0, 0.5431, 0.25], ["Se", "4c", 0, 0.9407, 0.25], ["Se", "8f", 0, 0.379, 0.5444]], "relaxed_in": "r²SCAN+rVV10", "starting_structure": "a measured one from the Crystallography Open Database"}, "values": {"mean_U_by_linear_response_in_eV": 2.47, "mean_V_to_the_ligands_by_linear_response_in_eV": 0.33, "band_gap_by_PBEsol+U+V_in_eV": 2.07, "largest_moment_of_an_atom_by_PBEsol+U+V_in_μB": 0, "d_share_of_the_valence-band_top_by_PBEsol+U+V_in_%": 0}, "notes_on_the_results": {"notes": ["U: Y 2.47 eV. V: Y–Se 0.33 eV at 2.90 to 2.93 Å.", "Raising the d levels of one Y atom drives electrons out of its shell at 0.295 per eV with the potential held, and at 0.173 once the other electrons have responded. U is roughly the difference of those two rates' reciprocals.", "Occupations of the natural d orbitals, out of 1: Y, 1.32 electrons, 0.23, 0.20, 0.08 × 3 of each spin.", "Band gap: U and V give 2.07 eV, the same U alone gives 2.08 eV, and plain PBEsol gives 2.05 eV.", "Within 0.3 eV of the k-mesh's band edges, the valence band is 96% Se p, and the conduction band 16% Se p and 83% other orbitals. Here d is counted on the 2+ ions' orbitals, and the other orbitals are all the rest, such as s bands and the other cations' empty shells."]}, "run_times": {"this_calculation": ["PBEsol+U+V self-consistent Hubbard parameters by DFPT with ground states and bands (12 atoms, 6 k-points, 6-point q-mesh): 86 s on 16 vCPUs (AMD EPYC)."]}}